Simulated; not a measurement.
{"formula": "GeRuS", "space_group": "Pmn2_1", "property": "lattice thermal conductivity", "of": {"temperature_K": 300}, "method": {"name": "the phonons' Boltzmann equation with three-phonon, four-phonon and isotope scattering, and wave-like tunnelling between branches, on forces from r²SCAN", "program": "The DFT code, phono3py 4.13 and FourPhonon 1.3, with our own scripts for the force constants", "known_error": "In our test of r²SCAN near 300 K on 44 crystals that are bonded in three dimensions, it lay typically 13% above single crystals' measured values and 50% above polycrystals', and one in ten was off by a factor of 2."}, "notes": ["The conductivity is a mean over directions, for the perfect lattice as it is at 0 K, whether or not that survives to this temperature.", "The force constants were fitted to the forces in 244 randomly displaced supercells, with Born charges found by perturbation theory with r²SCAN.", "The strongest bonds set the cubic forces' share, which says little of a loosely held atom.", "The carriers' medians are weighted by the heat that each mode carries, and that of the free path needn't be the product of the other two. These medians follow whichever modes still carry the heat, so more scattering can raise them.", "Branches are counted from the lowest at each wavevector.", "The phonons' mesh has 2,079 wavevectors, and a listed mode's share of the heat is that of all its equivalent wavevectors together. The modes nearest Γ also stand for the longer waves that the mesh misses, so their shares, and those of the lowest frequencies, depend on the mesh.", "The grains' walls are taken to scatter every phonon. The values by axis within one grain include tunnelling.", "The crystal is taken as perfectly ordered, and any mixing of its elements on one kind of site, as in a solid solution, would usually lower the conductivity, and greatly if their masses differ widely.", "Wavevectors q are in the reciprocal axes of the conventional cell."], "structure": {"cell": {"a": 2.969, "b": 5.312, "c": 6.063}, "sites": [["Ge", "2a", 0, 0.0794, 0], ["Ru", "2a", 0, 0.2752, 0.3592], ["S", "2a", 0, 0.4236, 0.7373]], "relaxed_in": "r²SCAN", "starting_structure": "a calculated one from the Alexandria database"}, "values": {"conductivity_W_per_m_K": 20, "conductivity_by_axis_W_per_m_K": {"a": 24, "b": 18, "c": 17}, "isotopically_pure_conductivity_W_per_m_K": 22, "conductivity_in_100_nm_grains_W_per_m_K": 11, "conductivity_by_axis_within_one_100_nm_grain_W_per_m_K": {"a": 15, "b": 9.1, "c": 9.2}, "frequency_below_which_heat_is_carried_in_100_nm_grains_cm-1": {"50%": 113, "90%": 200}, "percent_of_heat_by_the_lowest_three_branches_in_100_nm_grains": 65, "lattice_thermal_diffusivity_mm2_per_s": 8.6, "isochoric_heat_capacity_MJ_per_m3_K": 2.29, "heat_carriers": {"median_free_path_nm": 71, "median_speed_km_per_s": 3.2, "median_lifetime_ps": 20, "percent_of_heat_capacity_that_carries_half_the_heat": 1.9}, "frequency_below_which_heat_is_carried_cm-1": {"50%": 90, "90%": 177}, "percent_of_heat_by_frequency_cm-1": {"0 to 25": 4, "25 to 50": 19, "50 to 75": 15, "75 to 100": 20, "100 to 125": 16, "125 to 150": 9, "150 to 175": 6, "175 to 200": 4, "200 to 225": 2, "over 225": 4}, "percent_of_heat_by_branch": {"1": 32, "2": 23, "3": 23, "4": 7, "5": 3, "6": 2, "7 to 18": 10}, "modes_that_carry_the_most_heat": [{"branch": 1, "at": "q = (1/21, 1/11, 1/9)", "equivalent_wavevectors": 8, "frequency_cm-1": 35, "speed_km_per_s": 3.5, "lifetime_ps": 120, "percent_of_heat": 1.9}, {"branch": 3, "at": "q = (0, 1/11, 0)", "equivalent_wavevectors": 2, "frequency_cm-1": 37, "speed_km_per_s": 6.5, "lifetime_ps": 100, "percent_of_heat": 1.7}, {"branch": 2, "at": "q = (0, 1/11, 1/9)", "equivalent_wavevectors": 4, "frequency_cm-1": 33, "speed_km_per_s": 3.9, "lifetime_ps": 140, "percent_of_heat": 1.5}, {"branch": 1, "at": "q = (1/21, 0, 0)", "equivalent_wavevectors": 2, "frequency_cm-1": 17, "speed_km_per_s": 3.1, "lifetime_ps": 380, "percent_of_heat": 1.4}, {"branch": 3, "at": "q = (1/21, 1/11, 1/9)", "equivalent_wavevectors": 8, "frequency_cm-1": 63, "speed_km_per_s": 6.2, "lifetime_ps": 27, "percent_of_heat": 1.3}, {"branch": 3, "at": "q = (1/21, 0, 1/9)", "equivalent_wavevectors": 4, "frequency_cm-1": 48, "speed_km_per_s": 6.0, "lifetime_ps": 49, "percent_of_heat": 1.2}, {"branch": 2, "at": "q = (1/21, 1/11, 0)", "equivalent_wavevectors": 4, "frequency_cm-1": 30, "speed_km_per_s": 3.9, "lifetime_ps": 100, "percent_of_heat": 1.1}, {"branch": 3, "at": "q = (0, 1/11, 1/9)", "equivalent_wavevectors": 4, "frequency_cm-1": 57, "speed_km_per_s": 6.6, "lifetime_ps": 34, "percent_of_heat": 1.0}], "heat_capacity_weighted_anharmonic_linewidth_percent_of_frequency": 0.46, "cubic_forces_at_classical_thermal_displacements_percent_of_harmonic": 12, "four_phonon_percent_of_heat_carrying_phonons_scattering": 3, "tunnelling_percent_of_conductivity": 0}, "ground_state": {"method": "r²SCAN", "program": "dft", "energy_above_hull_meV_per_atom": 20, "magnetic_order": "none"}, "notes_on_the_results": {"notes": ["The conductivity would be 3% higher without four-phonon scattering, and 2% lower in the relaxation-time approximation.", "Our own correction for the longest sound waves, which phono3py's mesh samples poorly, gives 8% of the conductivity.", "By the fitted force constants, the lowest optical mode at Γ is 106 cm⁻¹, moving the atoms mostly along a, with 99% of its kinetic energy on Ge; and the lowest mode of the waves that double the cell, at q = (0, 0, 1/2), is 82 cm⁻¹, moving the atoms mostly along a, with 64% of its kinetic energy on Ge and 27% on Ru. A mode can be low because its atoms are heavy, so these shares needn't show which atom is held most loosely.", "A separate calculation of its harmonic spectrum, by frozen waves, found no imaginary mode at its own wavevectors.", "The remaining notes are on the crystal's structure and ground state.", "The crystal lies 20 meV per atom above another structure of this formula, one from Alexandria in space group Pmn2_1 too but with its atoms arranged differently.", "At its size, the gap in r²SCAN is typically 20 to 40% too narrow, by our tests, and can be under half the real one."]}, "run_times": {"this_property": ["Drawing of randomly displaced supercells: 1 s on 4 vCPUs (Intel Xeon).", "r²SCAN single point, 246 runs: from 7 s (18 atoms, 18 k-points) to 46 s (24 atoms, 24 k-points) on 4 vCPUs, summing to 66 min.", "r²SCAN single point, 2 runs (30 atoms, 3×3×3 k-mesh): 14 to 15 s each on 16 vCPUs.", "r²SCAN DFPT permittivity and Born charges with their ground state (6 atoms, 240 k-points, further k-points of its own for the field's response): 13 s on 16 vCPUs (AMD EPYC).", "phono3py and FourPhonon, phonon Boltzmann transport with three-phonon scattering and randomly sampled four-phonon processes, after a fit of force constants to given forces (6 atoms, 2,079 three-phonon q-points): 4.0 min on 16 vCPUs (AMD EPYC).", "Together these used 5.7 vCPU-hours."]}}